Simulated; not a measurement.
{"formula": "FeTe2", "space_group": "Pnnm", "property": "the band gap in the modified Becke–Johnson potential, a semilocal stand-in for a hybrid", "method": {"name": "the mBJ potential, starting from the crystal as relaxed in r²SCAN", "program": "VASP 6.6.1", "run_in": "mBJ", "in_general": "Tran and Blaha's potential (2009) is made for gaps. It is self-consistent on the ground state's structure and magnetic order, without spin–orbit coupling. In our tests against measured gaps, it erred by 0.2 eV without bias for 29 common s–p semiconductors, where r²SCAN was 0.55 too low. mBJ averaged 0.7 too low for wide-gap insulators, 0.4 for empty d shells and 1.3 for copper(I). Open d shells can be far off. VASP gives the potential and its levels, and our own scripts find the band edges.", "caveats": ["The authors of mBJ fitted its two parameters to the measured band gaps of 23 solids, and this crystal may have been among them."]}, "structure": {"cell": {"a": 5.246, "b": 6.246, "c": 3.88}, "sites": [["Fe", "2a", 0, 0, 0], ["Te", "4g", 0.2241, 0.363, 0]], "relaxed_in": "r²SCAN", "starting_structure": "a calculated one from the Materials Project"}, "values": {"band_gap_in_mBJ_in_eV": 0.73, "excess_of_the_least_direct_gap_over_the_band_gap_in_mBJ_in_eV": 0.28}, "notes_on_the_results": {"notes": ["Band gap in mBJ, by VASP, on the structure that r²SCAN gave: 0.73 eV, indirect, from a point near k = (0.29, 0, 0) to a point near k = (0, 0.44, 0). The least direct gap is 1.01 eV, at a point near k = (0.22, 0, 0). Here k is in the reciprocal axes of the conventional cell.", "The potential's strength c, which follows from the cell's mean of |∇ρ|/ρ, is 1.21. Becke and Johnson's own potential has c = 1.", "Band gap in r²SCAN itself, by our DFT code in the ground state: 0.43 eV, indirect, from a point near k = (0.29, 0, 0) to the zone-boundary point k = (0, 0.5, 0.5)."]}, "run_times": {"this_calculation": ["VASP, mBJ ground state and band-edge search (6 atoms, 144 k-points): 95 s on 16 vCPUs (Intel Xeon)."]}}